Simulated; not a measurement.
{"formula": "Y6SnAs2Se3", "space_group": "C2/m", "property": "relaxed structure and formation energy", "method": {"name": "r²SCAN+rVV10", "program": "dft"}, "notes": ["A learned potential took the relaxation's first steps, and DFT finished it. No distortion of lower symmetry was looked for, except any that an order of spins or orbitals brings, so the crystal may be unstable against one.", "The values with spin–orbit coupling rest on a further run, with no atom moved. All the others leave it out.", "The hull is built from a list of measured and predicted phases of these elements, in the same method. Most of those were relaxed by a learned potential and then loosely by DFT, which in a few left the potential's cell as it was.", "In our tests the cohesive energies of 22 transition metals missed by 0.4 eV per atom on average, and a compound carries its elements' errors in proportion.", "The states at the Fermi level are averaged over about 0.1 eV.", "A label such as Y1 counts that element's sites, in the structure's order.", "Our list of phases has no other structure of this formula, so none was compared."], "structure": {"cell": {"a": 18.031, "b": 4.134, "c": 8.292, "beta": 103.2}, "sites": [["Y", "4i", 0.1684, 0, 0.0937], ["Y", "4i", 0.1703, 0, 0.5766], ["Y", "4i", 0.497, 0, 0.7441], ["Sn", "2a", 0, 0, 0], ["As", "4i", 0.3323, 0, 0.6645], ["Se", "2c", 0, 0, 0.5], ["Se", "4i", 0.3334, 0, 0.1681]], "relaxed_in": "r²SCAN+rVV10", "before_relaxation": {"source": "a calculated one from the Alexandria database", "space_group": "C2/m", "cell": {"a": 18.149, "b": 4.159, "c": 8.344, "beta": 103.16}, "sites": [["Y", "4i", 0.169, 0, 0.094], ["Y", "4i", 0.1706, 0, 0.5767], ["Y", "4i", 0.4969, 0, 0.7428], ["Sn", "2a", 0, 0, 0], ["As", "4i", 0.3325, 0, 0.6647], ["Se", "2c", 0, 0, 0.5], ["Se", "4i", 0.3338, 0, 0.1682]]}}, "values": {"formation_energy_eV_per_atom": -1.824, "energy_above_hull_meV_per_atom": 17, "cohesive_energy_eV_per_atom": 5.47, "band_gap_eV": 0.0, "states_at_fermi_level_per_eV_per_atom": 0.29, "unenhanced_sommerfeld_coefficient_mJ_per_K2_per_mol_of_atoms": 0.69, "density_g_per_cm3": 5.73, "volume_Å3_per_atom": 25.08, "magnetic_order": "none", "formation_energy_with_spin_orbit_eV_per_atom": -1.825, "band_gap_with_spin_orbit_eV": 0.0, "states_at_fermi_level_with_spin_orbit_per_eV_per_atom": 0.3, "dimensions_of_bonding": 3, "is_polar": false, "nearest_neighbours_Å": {"Y–As": 2.84, "Y–Se": 2.9, "Y–Sn": 2.95}, "neighbours": {"Y1": "2 As at 2.88 Å, 3 Se (1 at 2.90 and 2 at 2.99 Å) and 1 Sn at 2.96 Å", "Y2": "3 As (1 at 2.84 and 2 at 2.87 Å) and 3 Se (2 at 2.97 and 1 at 2.99 Å) [YAs₃Se₃ octahedron]", "Y3": "1 As at 2.89 Å, 3 Se (2 at 2.90 and 1 at 2.98 Å) and 2 Sn at 2.95 Å [YAsSe₃, with angles of 89, 91 and 179°]", "Sn": "6 Y (4 at 2.95 and 2 at 2.96 Å) [octahedron]", "As": "6 Y at 2.84 to 2.89 Å", "Se1": "6 Y (4 at 2.90 and 2 at 2.99 Å)", "Se2": "6 Y at 2.90 to 2.99 Å"}, "shortest_distances_of_other_pairs_Å": {"Y–Y": 3.98}, "lowest_mixture_of_other_formulas": [{"formula": "Y3As2Se", "space_group": "Immm", "share_of_atoms": 0.5, "formation_energy_eV_per_atom": -1.972, "structure_is_from": "OQMD"}, {"formula": "Y3SnSe2", "space_group": "C2/c", "share_of_atoms": 0.5, "formation_energy_eV_per_atom": -1.709, "structure_is_from": "Alexandria"}], "energy_above_that_mixture_meV_per_atom": 17}, "notes_on_the_results": {"notes": ["Through its 2 As and 3 Se, Y1 shares edges with 8 Y, and corners with 9 Y (Y–As/Se–Y 90 to 179°). Through its 3 As and 3 Se, Y2 shares edges with 12 Y, and corners with 6 Y (Y–As/Se–Y 178 to 180°). Through its 1 As and 3 Se, Y3 shares edges with 5 Y, and corners with 10 Y (Y–As/Se–Y 90 to 180°). That count leaves out Sn.", "The formation energy is relative to hcp Y (ferromagnetic in r²SCAN+rVV10, unlike the real metal; the moments lower that metal by about 40 meV per Y atom), grey Sn, grey As and trigonal Se.", "No lower state came from starting with parallel spins."], "on_the_method": {"known_error": "On compounds with a large volume per atom in our tests, it missed measured formation enthalpies by 0.06 eV per atom and volumes by 1.7% on average. Its competing phases and elements may have used any of our builds. Put on one zero, their energies agreed within 0.13 meV per atom in nine of ten, but about one magnetic run in fifty ended in another state."}}, "run_times": {"relaxation_and_ground_state": ["The learned potential PET-MAD, first guess at the structure, which DFT may not use (12 atoms): 10 s on 4 vCPUs (AMD EPYC).", "r²SCAN+rVV10 single point (12 atoms, 36 k-points, spin-polarised): 19 s on 4 vCPUs (AMD EPYC).", "r²SCAN+rVV10 single point, 4 runs (12 atoms): from 8 s (120 k-points, light settings) to 16 s (120 k-points, spin-polarised, light settings) on 16 vCPUs, summing to 51 s.", "r²SCAN+rVV10 relaxation (12 atoms, 135 k-points, 5 steps): 14 s on 16 vCPUs (AMD EPYC).", "r²SCAN+rVV10 single point with band energies (12 atoms, 160 k-points, bands at 225 k-points): 18 s on 16 vCPUs (AMD EPYC).", "r²SCAN+rVV10 single point with density of states (12 atoms, 80 k-points, 640-point k-mesh for the density of states): 22 s on 16 vCPUs (AMD EPYC).", "r²SCAN+rVV10+SOC single point with density of states (12 atoms, 80 k-points, 640-point k-mesh for the density of states): 60 s on 16 vCPUs (AMD EPYC).", "Together these used 46 vCPU-minutes."]}}